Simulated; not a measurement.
{"formula": "BaZn2(AsO4)2", "space_group": "P2_1/c", "property": "spin–orbit splittings at the band edges", "method": {"name": "r²SCAN with spin–orbit coupling", "program": "dft", "known_error": "In our tests on 11 semiconductors with no atom heavier than tellurium, r²SCAN's split-off energies were typically 5% under the measured ones (in Carrier and Wei, arXiv:cond-mat/0403409), while its gaps are usually too narrow, and its spin splittings have had only one test against measurement (Sakano et al., arXiv:1205.3005)."}, "notes": ["The bands, and so the gap, were made self-consistent with spin–orbit coupling, with no atom moved.", "The crystal has an inversion, which with time reversal keeps every level twofold, so no band's spins are split.", "The remaining notes are on the crystal's structure and ground state.", "The gap in r²SCAN is typically 20 to 30% too narrow, by our tests."], "values": {"r²SCAN_gap_without_the_coupling_eV": 3.88, "r²SCAN_gap_with_the_coupling_eV": 3.88, "valence_top_at": "Γ", "conduction_bottom_at": "Γ", "valence_spin_splitting_meV": 0, "valence_spin_splitting_coefficient_α_eV_Å": 0, "conduction_spin_splitting_meV": 0, "conduction_spin_splitting_coefficient_α_eV_Å": 0}, "structure": {"cell": {"a": 8.831, "b": 10.027, "c": 9.405, "beta": 91.41}, "sites": [["Ba", "4e", 0.2491, 0.0855, 0.1097], ["Zn", "4e", 0.0804, 0.6857, 0.0568], ["Zn", "4e", 0.4291, 0.0758, 0.7194], ["As", "4e", 0.0598, 0.0861, 0.7431], ["As", "4e", 0.4476, 0.7007, 0.067], ["O", "4e", 0.0093, 0.0638, 0.3076], ["O", "4e", 0.06, 0.1958, 0.6081], ["O", "4e", 0.0547, 0.6308, 0.6226], ["O", "4e", 0.2364, 0.08, 0.8174], ["O", "4e", 0.282, 0.6424, 0.0018], ["O", "4e", 0.4195, 0.1942, 0.5594], ["O", "4e", 0.4383, 0.6381, 0.6206], ["O", "4e", 0.4903, 0.1032, 0.2959]], "relaxed_in": "r²SCAN", "starting_structure": "a measured one from the Crystallography Open Database"}, "ground_state": {"method": "r²SCAN", "program": "dft", "energy_above_hull_meV_per_atom": 0, "magnetic_order": "none"}, "notes_on_the_results": {"notes": ["Without the coupling, neither edge is a threefold level that lies clear of the other bands, so no split-off energy is given."]}, "run_times": {"this_property": ["r²SCAN+SOC single point with band energies (52 atoms, 16 k-points, with a search for the band edges over many further k-points): 85 s on 16 vCPUs (AMD EPYC)."]}}